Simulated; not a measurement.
{"formula": "Na2PbPa2O7", "space_group": "Imm2", "property": "band gap", "method": {"name": "HSE06, without phonons or spin–orbit coupling, but for the values that name the coupling", "program": "dft", "known_error": "In our three tests on gaps that end in an empty f level, HSE06 without spin–orbit coupling lay 0 to 1.1 eV above the measured optical gap."}, "notes": ["The change that spin–orbit coupling makes to the gap is from HSE06 made self-consistent with it.", "Coordinates of k are in the reciprocal axes of the conventional cell.", "The remaining notes are on the crystal's structure and ground state.", "Few compounds of Pa have been made, so a missing competing phase is likelier than usual."], "values": {"band_gap_eV": 4.89, "gap_type": "indirect", "valence_top_at": "Γ", "conduction_bottom_at": "zone-boundary point k = (0, 0.5, 0.5)", "least_direct_gap_eV": 5.02, "least_direct_gap_at": "zone-boundary point k = (0.5, 0.5, 0)", "band_gap_with_spin_orbit_eV": 4.02, "least_direct_gap_with_spin_orbit_eV": 4.36}, "structure": {"cell": {"a": 4.401, "b": 20.336, "c": 4.382}, "sites": [["Na", "4d", 0, 0.2564, 0], ["Pb", "2a", 0, 0, 0.3783], ["Pa", "4d", 0, 0.3903, 0.4987], ["O", "2b", 0, 0.5, 0.5685], ["O", "4d", 0, 0.0921, 0.0314], ["O", "4d", 0, 0.29, 0.4995], ["O", "4d", 0, 0.3916, 0.002]], "relaxed_in": "r²SCAN", "starting_structure": "a calculated one from the Alexandria database"}, "ground_state": {"method": "r²SCAN", "program": "dft", "energy_above_hull_meV_per_atom": 68, "band_gap_eV": 3.54, "band_gap_with_spin_orbit_eV": 2.82, "magnetic_order": "none"}, "run_times": {"this_property": ["HSE06 single point with band energies, 2 runs (12 atoms, 25 k-points): 55 s (bands at 4 k-points) and 81 s (bands at 9 k-points) on 16 vCPUs (Intel Xeon).", "HSE06+SOC single point with band energies (12 atoms, 25 k-points, bands at 4 k-points): 5.2 min on 16 vCPUs (Intel Xeon).", "Together these used 2.0 vCPU-hours."]}}